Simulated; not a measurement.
{"formula": "AgInO2", "space_group": "R-3m", "property": "point defect", "of": {"defect": "In vacancy"}, "method": {"name": "HSE06 supercell at one k-point, with the atoms held where r²SCAN left them after a search in PBEsol, and corrected for its size", "program": "VASP 6.6.1, with our DFT code for the band gap and the permittivities, and pydefect 0.10.1 for the correction", "known_error": "This sort of defect wasn't checked systematically, but donors' levels deeper than 0.1 eV were 0.3 eV from measured ones on average, and anion vacancies' 0.5 eV; it binds localised holes less deeply than our study in r²SCAN, by up to 2 eV in the widest gaps."}, "notes": ["Charges from +1 to −3 were calculated, in a supercell of 64 atoms whose images lie 9.9 Å apart. There, at one mean-value k-point, away from Γ, VASP relaxed 30 defect structures with PBEsol, and then, with r²SCAN, the best at each charge that the defect held. A relaxation stops, often at its first step in the second functional, once it is predicted to gain under 4 meV more in the first or 8 meV in the second, and that gain is counted. One that runs out of steps may have up to 50 meV left. The size correction (after Kumagai and Oba) uses a static permittivity of 7.4 to 9.0 by axis.", "At a charge of −1 or above, the vacancy's holes can bond the anions around it in many ways. So further starting structures brought those anions together, or moved one towards the empty site. The most promising new structures, if any, were also relaxed in r²SCAN, and count where it finds them clearly lower. A still lower one isn't ruled out.", "Only the nearest neighbours are listed, so longer bonds may be left out.", "The remaining notes are on the crystal's structure and ground state.", "r²SCAN puts Cu's and Ag's filled d levels too high, so such a compound's gap is typically 0.8 to 1.5 eV too narrow, and can close."], "caution": "Some of these results are doubtful; see the notes after them.", "values": {"host_band_gap_eV": 1.62, "stable_charges": null, "transition_levels": [{"charges": "+1/-2", "above_valence_band_eV": null, "below_conduction_band_eV": null}, {"charges": "-2/-3", "above_valence_band_eV": 1.08, "below_conduction_band_eV": 0.54}]}, "structure": {"cell": {"a": 3.284, "c": 18.951}, "sites": [["Ag", "3a", 0, 0, 0], ["In", "3b", 0, 0, 0.5], ["O", "6c", 0, 0, 0.11]], "relaxed_in": "r²SCAN", "starting_structure": "a measured one from the Crystallography Open Database"}, "ground_state": {"method": "r²SCAN", "program": "our DFT code", "energy_above_hull_meV_per_atom": 0, "magnetic_order": "none"}, "notes_on_the_results": {"notes": ["VASP then ran HSE06 on four of the defect's structures and on the perfect cell, with the atoms held. Those are the states that were stable in r²SCAN or might become so, and the hybrid hasn't tested any other charge. The valence-band top is the perfect cell's highest level, moved by r²SCAN's step from its k-point to the true top, and the gap of 1.6 eV is HSE06's by our DFT code.", "As the Fermi level rises through the gap, the defect's charge seems to go from +1 to −2, then −3. (+1/−2) isn't settled: at a charge of 0, a further hole may well be held like the one before it, but this method can't show by how much. The charge of +1 may not be stable at all, since the state at a charge of −1 may lie lower. (−2/−3) lies 1.08 eV above the valence-band top and 0.54 eV below the conduction-band bottom.", "Counting from the valence-band top, the study from r²SCAN's energies, in the same gap, has (+1/−2) unsettled at 0.26 eV; (−2/−3) at 1.14 eV. That study's energy at a charge of −2 isn't plain r²SCAN's, whose self-interaction tends to spread a carrier. The trapped hole's energy is taken from its orbital, as calculated in the same structure without that carrier. Not all of that study's levels are settled.", "At a charge of −3, its 6 nearest O (at first 2.18 Å away) move about 0.25 Å outwards. At a charge of −2, with one unpaired electron and 48% of the atoms' spin on five Ag and two O, its 6 nearest O (at first 2.18 Å away) move about 0.25 Å outwards. At a charge of +1, one O atom nearby moves 2.0 Å, into the empty site, and then has 2 O at 1.47 to 1.50 Å.", "At a charge of +1, HSE06 leaves a force of 1.2 eV/Å, net of any in the perfect cell, on an atom, so that state might gain up to some tenths of an eV by relaxing. At a charge of −2 a carrier has a wide orbital, which in so small a cell gains up to 0.14 eV too much by exchange with itself, so it may be bound that much less. With self-interaction taken out, the study in r²SCAN traps a hole 1.14 eV from the valence-band top, at a charge of −2. Methods can differ by half an eV or more on such a carrier, even on one structure.", "These further numbers aren't settled. By HSE06's own states, at +1, −2 and −3, (+1/−2) lies 0.40 eV above the valence-band top. The energy of so spread a hole depends on the cell. At its one k-point, the perfect crystal's highest filled level lies 0.09 eV below the valence-band top, and the hole gains up to 0.14 eV by exchange with itself.", "The study in r²SCAN has these doubts, which the hybrid hasn't tested. With the Fermi level at the valence-band top, Ag on In's site and a distant vacancy of Ag together cost 2.8 eV less, so there this vacancy may turn into such a pair."]}, "run_times": {"this_property": ["Our DFT code, r²SCAN single point (4 atoms, 196 k-points): 4 s on 4 vCPUs (AMD EPYC).", "Our DFT code, HSE06 single point with band energies (4 atoms, 256 k-points, bands at 3 k-points): 31 s on 16 vCPUs (AMD EPYC).", "Our DFT code, r²SCAN single point with band energies (4 atoms, 432 k-points, bands at 4 k-points): 6 s on 4 vCPUs (AMD EPYC).", "Our DFT code, r²SCAN DFPT Γ-point phonons, permittivity and Born charges with their ground state (4 atoms, 256 k-points, further k-points of its own for the field's response): 34 s on 4 vCPUs (AMD EPYC).", "pydefect, finite-size charge corrections, 40 runs: 2 to 3 s each on 4 vCPUs (Intel Xeon), summing to 81 s.", "Its runs, timed or not, include those on the perfect crystal, and the semilocal search for the defect's structures."]}}